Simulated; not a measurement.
{"formula": "SrBi2S4", "space_group": "Cmcm", "property": "effective masses", "method": {"name": "r²SCAN+rVV10 without spin–orbit coupling or phonons, as the bare bands' conductivity masses, averaged over each edge's carriers at 300 K", "program": "The DFT code and BoltzTraP2 26.3.1", "known_error": "In our tests on two lead chalcogenides, of whose gaps spin–orbit coupling takes much, masses without it were about four times the measured ones or more."}, "notes": ["A carrier's mass is the harmonic mean over directions.", "The distance to the next band is the least at one k-point, among the states within 0.1 eV of the edge.", "Coordinates of k are in the reciprocal axes of the conventional cell.", "The remaining notes are on the crystal's structure and ground state.", "The ground state's two gaps alone don't show whether spin–orbit coupling has inverted the bands.", "Without spin–orbit coupling, the gap in r²SCAN+rVV10 of a compound of Pb, Bi or Po can be far wider than the real one, as it is in PbTe and Bi₂Te₃.", "With spin–orbit coupling a gap in r²SCAN+rVV10 is usually too narrow, unless the bands are inverted, so it needn't be nearer the real one than the gap without."], "caution": "Some of these results are doubtful; see the notes after them.", "values": {"electron_mass_mₑ": 0.28, "electron_masses_by_direction_mₑ": {"along a": 0.16, "along b": 0.32, "along c": 0.85}, "electron_density_of_states_mass_mₑ": 0.32, "effective_density_of_conduction_states_at_300_K_per_cm3": 4.6e+18, "conduction_bottom_at": "zone-boundary point k = (0, 1, 0)", "distance_to_the_next_conduction_band_eV": 0.11, "hole_mass_mₑ": 0.69, "hole_masses_by_direction_mₑ": {"along c": 0.36, "along a": 0.92, "along b": 1.9}, "hole_density_of_states_mass_mₑ": 1.5, "effective_density_of_valence_states_at_300_K_per_cm3": 4.8e+19, "valence_top_at": "zone-boundary point k = (0, 1, 0)", "distance_to_the_next_valence_band_eV": 0.09}, "structure": {"cell": {"a": 4.02, "b": 13.28, "c": 13.633}, "sites": [["Sr", "4c", 0, 0.114, 0.25], ["Bi", "8f", 0, 0.3662, 0.0719], ["S", "4a", 0, 0, 0], ["S", "4c", 0, 0.4552, 0.25], ["S", "8f", 0, 0.272, 0.6184]], "relaxed_in": "r²SCAN+rVV10", "starting_structure": "a calculated one from the Alexandria database"}, "ground_state": {"method": "r²SCAN+rVV10", "program": "dft", "energy_above_hull_meV_per_atom": 21, "magnetic_order": "none"}, "notes_on_the_results": {"notes": ["Spin–orbit coupling, which is left out, takes much of HSE06's gap, so the real masses may be far from these, and even several times lighter.", "The remaining notes are on the crystal's structure and ground state.", "Another structure of this formula, one built by analogy with a form of PbBi₂S₄, in space group Pnma, lies 20 meV per atom below the crystal."]}, "run_times": {"this_property": ["r²SCAN+rVV10 single point with band energies, 6 runs (14 atoms, 24 k-points): from 8 s (bands at 40 k-points) to 22 s (bands at 320 k-points) on 16 vCPUs (AMD EPYC), summing to 94 s.", "BoltzTraP2, band interpolation and Boltzmann transport (14 atoms, 5 bands, 737 irreducible k-points): 20 s on 4 vCPUs (AMD EPYC).", "Together these used 26 vCPU-minutes."]}}